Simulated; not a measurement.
{"formula": "Ba3ZnB5O10(PO4)", "space_group": "Pmn2_1", "property": "elastic stiffness", "method": {"name": "r²SCAN, from the stresses under strains of about 1% with the atoms relaxed, at 0 K", "program": "dft", "known_error": "In our tests of r²SCAN on semiconductors and insulators without moments, the bulk modulus was typically 6% from the measured one (167 crystals), and the shear modulus 4%, mostly too high (57)."}, "notes": ["The constants are the independent ones, in Voigt's notation, with x along a and y in the plane of a and b.", "The first three moduli are a polycrystal's, as Hill's means of Reuss's and Voigt's bounds, and they give the sound speeds and the Debye temperature. The hydrostatic bulk modulus is a single crystal's, in the limit of zero pressure. The minimum conductivity is Cahill's estimate of what vibrations alone would carry in the same solid fully disordered, at high temperature, and isn't the crystal's.", "An elastically stable crystal can still have unstable vibrations.", "The remaining notes are on the crystal's structure and ground state.", "The gap in r²SCAN is typically 20 to 30% too narrow, by our tests."], "structure": {"cell": {"a": 10.372, "b": 7.083, "c": 8.222}, "sites": [["Ba", "2a", 0, 0.0286, 0], ["Ba", "4b", 0.2305, 0.4357, 0.2133], ["Zn", "2a", 0, 0.2406, 0.6081], ["B", "2a", 0, 0.5927, 0.4352], ["B", "4b", 0.1224, 0.8989, 0.4503], ["B", "4b", 0.2377, 0.0523, 0.7006], ["P", "2a", 0, 0.5663, 0.9362], ["O", "2a", 0, 0.3895, 0.0456], ["O", "2a", 0, 0.4025, 0.4178], ["O", "2a", 0, 0.5208, 0.7536], ["O", "2a", 0, 0.9708, 0.5102], ["O", "4b", 0.1157, 0.689, 0.4334], ["O", "4b", 0.1231, 0.6812, 0.9762], ["O", "4b", 0.1538, 0.1898, 0.7386], ["O", "4b", 0.1538, 0.9878, 0.2929], ["O", "4b", 0.2276, 0.9303, 0.5688]], "relaxed_in": "r²SCAN", "starting_structure": "a calculated one from the Materials Project"}, "values": {"bulk_modulus_GPa": 81.0, "shear_modulus_GPa": 42.9, "young_modulus_GPa": 109, "poisson_ratio": 0.27, "elastically_stable": true, "elastic_constants_GPa": {"C11": 152, "C12": 47.5, "C13": 70.4, "C22": 142, "C23": 41.5, "C33": 121, "C44": 27.1, "C55": 70.1, "C66": 44.1}, "density_g_per_cm3": 4.32, "hydrostatic_bulk_modulus_GPa": 80.3, "bulk_modulus_bounds_GPa": [80.3, 81.7], "shear_modulus_bounds_GPa": [40.4, 45.4], "universal_anisotropy_index": 0.63, "bulk_over_shear_modulus": 1.89, "young_moduli_along_x_y_z_GPa": [107, 123, 85.9], "linear_compressibilities_along_x_y_z_per_TPa": [2.8, 4.62, 5.03], "longitudinal_sound_speed_km_per_s": 5.65, "transverse_sound_speed_km_per_s": 3.15, "mean_sound_speed_km_per_s": 3.51, "debye_temperature_K": 449, "minimum_lattice_thermal_conductivity_W_per_m_K": 1.2}, "ground_state": {"method": "r²SCAN", "program": "dft", "energy_above_hull_meV_per_atom": 0, "magnetic_order": "none"}, "run_times": {"this_property": ["r²SCAN relaxation in a fixed cell for the elastic constants, 7 runs (48 atoms, 36 k-points): from 42 s (4 steps) to 89 s (6 steps) on 16 vCPUs (AMD EPYC), summing to 8.6 min."]}}